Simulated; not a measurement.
{"formula": "CaBi2S2F4", "space_group": "I4/mmm", "property": "Bader charges", "method": {"name": "r²SCAN, with Bader's analysis of the density", "program": "our DFT code", "known_error": "In our tests on over 100 crystals, our DFT code's and VASP's mean charges of an element differed by 0.01 e in the median, and by about 0.3 e at most, in perchlorates, where our DFT code's match a calculation with all the electrons."}, "notes": ["A Bader charge is not an oxidation state: in a salt it's usually smaller, and in an alloy it also counts how the atoms share the space.", "Our own script averages the atoms' charges, and gives any maximum of the density on a bond between two like atoms of a non-metal or metalloid to those atoms.", "The values leave out spin–orbit coupling.", "The remaining notes are on the crystal's structure and ground state.", "Without spin–orbit coupling, the gap in r²SCAN of a compound of Pb, Bi or Po can be far wider than the real one, as it is in PbTe and Bi₂Te₃.", "With spin–orbit coupling a gap in r²SCAN is usually too narrow, so it needn't be nearer the real one than the gap without."], "structure": {"cell": {"a": 3.906, "c": 19.394}, "sites": [["Ca", "2a", 0, 0, 0], ["Bi", "4e", 0, 0, 0.3451], ["S", "4e", 0, 0, 0.1995], ["F", "8g", 0, 0.5, 0.0689]], "relaxed_in": "r²SCAN", "starting_structure": "a calculated one, made by putting other elements into a structure from the Materials Project or the Crystallography Open Database and relaxing it with the learned potential PET-OMat"}, "values": {"mean_charges_e": {"Ca": 1.7, "Bi": 1.75, "S": -0.96, "F": -0.82}, "mean_basin_volumes_Å3": {"Ca": 11.4, "Bi": 18.2, "S": 23.3, "F": 13.4}}, "ground_state": {"method": "r²SCAN", "program": "our DFT code", "energy_above_hull_meV_per_atom": 22, "magnetic_order": "none"}, "run_times": {"this_property": ["Our DFT code, r²SCAN single point with Bader charges (9 atoms, 256 k-points): 9 s on 4 vCPUs (AMD EPYC)."]}}